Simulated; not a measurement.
{"material": "amorphous Be₀.₆Y₀.₄O₁.₂ on GaN", "family": "amorphous insulators on GaN and silicon carbide", "design": {"channel": "GaN", "host": "Be", "guest": "Y", "share": 0.4, "nitrogen": 0}, "what": "one cell of amorphous Be₀.₆Y₀.₄O₁.₂", "formula": "Be33Y22O66", "method": "Quenched from the melt with the learned potential PET-MAD, which also gave the vibrations, and relaxed with its cell in r²SCAN (our DFT code). The gap with vibrations is from one snapshot, so its difference from the gap at rest is noisy. A gap is at Γ. It passes over one filled level for every 20 anions, and up to as many empty ones that are spread over fewer than ten atoms. The optical permittivity is from r²SCAN in VASP.", "check_against_measurements": {"summary": "Barriers for holes were compared with 18 photoemission values from three groups, mostly of simple oxides on GaN. A change of insulator within one group's values was 0.63 eV off, against 1.03 eV for predicting no change, but among the metal oxides alone it was hardly better than predicting no change. Barriers for electrons failed the same check (1.6 eV off, no better than no change), and oxynitrides, the interface's own dipole and the other properties are unchecked.", "properties": {"barrier for holes": {"bar": "missed, with an error in a change of 0.63 eV, where 0.5 was allowed and predicting no change gives 1.03", "least_change_taken_as_resolved": "0.65 eV"}}, "failed": {"barrier for electrons": "an error in a change of 1.63 eV, against a bar of 0.50 and 1.60 for predicting no change"}}, "known_limit": "Against 12 measured cases on GaN and SiC, ten of this method's conduction edges were within about 0.8 eV, as often high as low. MgO's was about 3 eV too low, and that of an oxide of Al and Ti 1.5 eV too high. So a change in the barrier for electrons between insulators was no better than predicting none.", "caveats": ["By our own rule, a cell is partly crystallised if its cations' strongest Bragg peak is over half a perfect crystal's. Glassy ones have 0.15 to 0.4 of it, and some lie between.", "The hybrid's gaps of these glasses can miss those of real films by about 2 eV either way. Silica's is 9.9 eV against a measured 8.9 (Afanas'ev and Stesmans, 2000), and MgO's barriers on GaN are 2.3 eV for holes and 0.1 for electrons, against a measured 1.2 and 2.8 (Supardan and colleagues, 2019)."], "quench_ps": 14.4, "partly_crystallised": false, "density_g_cm3": 3.954, "optical_permittivity_zz": 3.257, "gap_ev": {"r2scan": 4.533, "hse06": 5.585, "dielectric_dependent_pbe0": 6.845, "dielectric_dependent_pbe0_with_vibrations": 6.561}, "cations": {"Be": {"anions_around": 3.515, "median_bond_angstrom": 1.593}, "Y": {"anions_around": 6.773, "median_bond_angstrom": 2.312}}, "largest_force_left_ev_angstrom": 0.041, "structure_from_learned_potential": {"lattice_angstrom": [[11.16, 0.0, 0.0], [0.0, 11.16, 0.0], [0.0, 0.0, 11.16]], "sites_fractional": [["Y", 0.0089, 0.9681, 0.1835], ["Be", 0.7705, 0.7888, 0.2472], ["Y", 0.8552, 0.5511, 0.4586], ["Be", 0.0346, 0.8015, 0.9096], ["Y", 0.3612, 0.5567, 0.1953], ["O", 0.5435, 0.7363, 0.4442], ["O", 0.3902, 0.2348, 0.434], ["O", 0.6521, 0.2601, 0.4051], ["Y", 0.8676, 0.281, 0.0083], ["Be", 0.2081, 0.489, 0.4768], ["O", 0.7441, 0.7048, 0.5273], ["Be", 0.4147, 0.749, 0.405], ["O", 0.1945, 0.2839, 0.0677], ["O", 0.1747, 0.0479, 0.109], ["Y", 0.3229, 0.1585, 0.1896], ["Be", 0.6153, 0.6247, 0.4995], ["O", 0.8905, 0.4233, 0.8511], ["Be", 0.0891, 0.2294, 0.6313], ["O", 0.3469, 0.7271, 0.2883], ["Be", 0.2527, 0.727, 0.6093], ["O", 0.5932, 0.7915, 0.7775], ["O", 0.2008, 0.165, 0.6705], ["O", 0.718, 0.8547, 0.9697], ["Y", 0.1712, 0.8064, 0.3866], ["O", 0.0414, 0.1795, 0.9253], ["O", 0.5256, 0.6107, 0.0987], ["Y", 0.4684, 0.8575, 0.6373], ["O", 0.1202, 0.7747, 0.5951], ["Y", 0.7801, 0.7594, 0.7094], ["O", 0.181, 0.5229, 0.124], ["O", 0.7545, 0.9624, 0.7471], ["Y", 0.5309, 0.0962, 0.4422], ["Be", 0.6566, 0.9079, 0.8498], ["O", 0.4978, 0.4188, 0.2444], ["O", 0.4199, 0.0625, 0.0562], ["O", 0.3241, 0.7396, 0.7378], ["O", 0.7328, 0.5757, 0.7702], ["O", 0.0158, 0.9727, 0.6597], ["Be", 0.8034, 0.9922, 0.3859], ["Y", 0.9405, 0.0375, 0.8277], ["O", 0.8159, 0.1038, 0.3075], ["Y", 0.6684, 0.1566, 0.8006], ["Y", 0.6126, 0.0152, 0.0793], ["Be", 0.5779, 0.4285, 0.909], ["Be", 0.57, 0.7264, 0.1646], ["Y", 0.5154, 0.4016, 0.4357], ["Be", 0.8935, 0.2053, 0.2495], ["Be", 0.9837, 0.0135, 0.5295], ["Y", 0.021, 0.5675, 0.8125], ["O", 0.9761, 0.163, 0.1442], ["O", 0.3104, 0.4545, 0.3909], ["Y", 0.4886, 0.728, 0.9412], ["O", 0.1273, 0.8099, 0.1972], ["Be", 0.2877, 0.3177, 0.3914], ["O", 0.58, 0.1185, 0.2449], ["O", 0.6245, 0.9239, 0.5387], ["Be", 0.0138, 0.4281, 0.5949], ["Be", 0.8412, 0.8454, 0.0271], ["O", 0.6644, 0.5197, 0.413], ["O", 0.0493, 0.6509, 0.3998], ["O", 0.1852, 0.2409, 0.3414], ["O", 0.368, 0.1394, 0.8303], ["Be", 0.7209, 0.005, 0.6067], ["Be", 0.2675, 0.8299, 0.8344], ["O", 0.9926, 0.5702, 0.6171], ["Be", 0.3215, 0.1096, 0.7011], ["Be", 0.5996, 0.5637, 0.734], ["O", 0.361, 0.8948, 0.9096], ["O", 0.8719, 0.389, 0.59], ["O", 0.1018, 0.4024, 0.4879], ["O", 0.3197, 0.0044, 0.3172], ["Y", 0.0143, 0.6379, 0.179], ["O", 0.6542, 0.1361, 0.6043], ["Y", 0.2215, 0.0866, 0.4695], ["O", 0.2271, 0.5846, 0.5756], ["Be", 0.9047, 0.3366, 0.7308], ["Be", 0.4195, 0.0277, 0.9159], ["O", 0.0602, 0.97, 0.4069], ["Y", 0.6708, 0.4974, 0.1908], ["Y", 0.8185, 0.2202, 0.5106], ["O", 0.8654, 0.5289, 0.2635], ["O", 0.0283, 0.1778, 0.518], ["Be", 0.0647, 0.8478, 0.7038], ["O", 0.0542, 0.3441, 0.7098], ["Be", 0.0971, 0.1653, 0.0623], ["Be", 0.0811, 0.6476, 0.5451], ["O", 0.6984, 0.4449, 0.9788], ["Be", 0.7712, 0.4904, 0.8702], ["O", 0.5602, 0.0083, 0.878], ["Be", 0.0632, 0.2878, 0.4088], ["O", 0.7452, 0.876, 0.348], ["O", 0.5144, 0.5403, 0.8467], ["O", 0.9412, 0.307, 0.3409], ["O", 0.7765, 0.3018, 0.1922], ["Be", 0.1954, 0.6032, 0.9948], ["O", 0.1375, 0.8623, 0.8297], ["O", 0.876, 0.804, 0.1599], ["Be", 0.6667, 0.8147, 0.4532], ["O", 0.0605, 0.6722, 0.9799], ["O", 0.3831, 0.0347, 0.6013], ["O", 0.551, 0.3021, 0.8619], ["O", 0.3318, 0.7924, 0.5088], ["Y", 0.1911, 0.2889, 0.8534], ["O", 0.1987, 0.5061, 0.8734], ["O", 0.8536, 0.2075, 0.7443], ["O", 0.7617, 0.1218, 0.9722], ["Be", 0.9062, 0.3973, 0.2351], ["O", 0.5126, 0.841, 0.1157], ["O", 0.9558, 0.7578, 0.7865], ["Be", 0.6878, 0.2073, 0.2751], ["O", 0.986, 0.4103, 0.1164], ["Y", 0.3087, 0.8772, 0.1191], ["O", 0.6829, 0.6917, 0.2264], ["Be", 0.4313, 0.2644, 0.8113], ["O", 0.3077, 0.6862, 0.0185], ["Y", 0.3482, 0.5337, 0.7314], ["Be", 0.1227, 0.3974, 0.108], ["O", 0.3496, 0.3473, 0.7441], ["O", 0.9579, 0.9051, 0.9805], ["O", 0.8391, 0.015, 0.5187], ["O", 0.5357, 0.5587, 0.6106]]}, "structure_after_r2scan": {"lattice_angstrom": [[11.301, 0.064, 0.113], [0.064, 11.28, 0.099], [0.113, 0.099, 10.905]], "sites_fractional": [["Y", 0.0104, 0.9653, 0.1815], ["Be", 0.7707, 0.7904, 0.2461], ["Y", 0.8512, 0.5528, 0.459], ["Be", 0.0355, 0.798, 0.9115], ["Y", 0.3622, 0.5563, 0.1953], ["O", 0.5425, 0.7427, 0.4429], ["O", 0.3927, 0.2333, 0.4323], ["O", 0.6549, 0.2648, 0.4087], ["Y", 0.867, 0.2801, 0.0048], ["Be", 0.2095, 0.4899, 0.4761], ["O", 0.7405, 0.7082, 0.5247], ["Be", 0.4144, 0.7511, 0.4052], ["O", 0.1904, 0.2815, 0.0638], ["O", 0.1708, 0.0481, 0.0995], ["Y", 0.308, 0.155, 0.1847], ["Be", 0.6128, 0.6286, 0.4969], ["O", 0.8873, 0.4253, 0.8468], ["Be", 0.0902, 0.2339, 0.6321], ["O", 0.3468, 0.7243, 0.2892], ["Be", 0.2529, 0.7251, 0.6112], ["O", 0.5949, 0.7942, 0.7796], ["O", 0.1997, 0.167, 0.6741], ["O", 0.7234, 0.8563, 0.9736], ["Y", 0.1747, 0.8093, 0.3865], ["O", 0.0393, 0.1805, 0.9195], ["O", 0.5283, 0.6131, 0.1003], ["Y", 0.4652, 0.8595, 0.6399], ["O", 0.1205, 0.7709, 0.5964], ["Y", 0.781, 0.7602, 0.7102], ["O", 0.1824, 0.5185, 0.128], ["O", 0.7558, 0.9617, 0.7493], ["Y", 0.5361, 0.1029, 0.4476], ["Be", 0.6584, 0.9077, 0.8526], ["O", 0.5022, 0.423, 0.2438], ["O", 0.4186, 0.057, 0.061], ["O", 0.3259, 0.7348, 0.7399], ["O", 0.7283, 0.5773, 0.7667], ["O", 0.0162, 0.9667, 0.6606], ["Be", 0.8003, 0.994, 0.3853], ["Y", 0.9369, 0.0389, 0.8289], ["O", 0.8157, 0.1115, 0.3157], ["Y", 0.6673, 0.157, 0.8056], ["Y", 0.6111, 0.0103, 0.0853], ["Be", 0.5755, 0.4262, 0.9118], ["Be", 0.5715, 0.7268, 0.1649], ["Y", 0.5166, 0.4021, 0.4371], ["Be", 0.8959, 0.2075, 0.2501], ["Be", 0.9771, 0.9901, 0.5288], ["Y", 0.021, 0.5658, 0.816], ["O", 0.9747, 0.1596, 0.1431], ["O", 0.3142, 0.4518, 0.3934], ["Y", 0.4857, 0.7254, 0.9403], ["O", 0.1305, 0.8119, 0.1941], ["Be", 0.2926, 0.3165, 0.3914], ["O", 0.5898, 0.1183, 0.2492], ["O", 0.6229, 0.9268, 0.5407], ["Be", 0.013, 0.4317, 0.5912], ["Be", 0.8448, 0.8454, 0.0294], ["O", 0.6627, 0.5231, 0.4122], ["O", 0.0507, 0.6557, 0.3974], ["O", 0.1898, 0.2436, 0.3419], ["O", 0.3716, 0.1401, 0.831], ["Be", 0.7197, 0.0034, 0.6096], ["Be", 0.2685, 0.8252, 0.8367], ["O", 0.9893, 0.5713, 0.6171], ["Be", 0.321, 0.1109, 0.7029], ["Be", 0.5966, 0.5656, 0.7342], ["O", 0.3623, 0.896, 0.9031], ["O", 0.8733, 0.3906, 0.5859], ["O", 0.1002, 0.4104, 0.4804], ["O", 0.301, 0.9964, 0.3127], ["Y", 0.0192, 0.6399, 0.1851], ["O", 0.6582, 0.1346, 0.607], ["Y", 0.2143, 0.0858, 0.4724], ["O", 0.2264, 0.5845, 0.5758], ["Be", 0.9037, 0.3391, 0.7278], ["Be", 0.4217, 0.0265, 0.9165], ["O", 0.0556, 0.967, 0.4076], ["Y", 0.6736, 0.5005, 0.1907], ["Y", 0.8247, 0.2184, 0.5123], ["O", 0.8683, 0.5287, 0.2616], ["O", 0.0334, 0.1876, 0.5173], ["Be", 0.0648, 0.8425, 0.7073], ["O", 0.0533, 0.3472, 0.7081], ["Be", 0.0926, 0.1643, 0.0568], ["Be", 0.08, 0.6474, 0.5441], ["O", 0.6958, 0.4417, 0.9772], ["Be", 0.7677, 0.489, 0.8659], ["O", 0.5622, 0.008, 0.8817], ["Be", 0.0657, 0.2926, 0.4075], ["O", 0.7402, 0.8832, 0.3416], ["O", 0.512, 0.538, 0.8493], ["O", 0.9459, 0.3076, 0.3371], ["O", 0.7812, 0.3043, 0.1926], ["Be", 0.1956, 0.5997, 0.9954], ["O", 0.1395, 0.8546, 0.8308], ["O", 0.8812, 0.802, 0.1637], ["Be", 0.6636, 0.8195, 0.4522], ["O", 0.0633, 0.6701, 0.9824], ["O", 0.3797, 0.0348, 0.6013], ["O", 0.5472, 0.3014, 0.8664], ["O", 0.3316, 0.7953, 0.5107], ["Y", 0.1905, 0.2904, 0.8505], ["O", 0.1977, 0.5028, 0.8738], ["O", 0.8521, 0.211, 0.7433], ["O", 0.7639, 0.1196, 0.9745], ["Be", 0.9081, 0.3982, 0.2305], ["O", 0.51, 0.8388, 0.1153], ["O", 0.9549, 0.7553, 0.79], ["Be", 0.6942, 0.2083, 0.2781], ["O", 0.9869, 0.4089, 0.1068], ["Y", 0.3095, 0.8789, 0.119], ["O", 0.6858, 0.6949, 0.2237], ["Be", 0.4312, 0.264, 0.8121], ["O", 0.307, 0.6819, 0.0149], ["Y", 0.35, 0.5323, 0.7321], ["Be", 0.1221, 0.397, 0.1058], ["O", 0.3524, 0.3465, 0.7397], ["O", 0.9603, 0.9048, 0.9805], ["O", 0.8389, 0.0073, 0.5201], ["O", 0.5328, 0.562, 0.6102]]}, "run_times": ["r²SCAN and HSE06 on the channel's crystal in our DFT code (4 atoms): 11 s on 16 vCPUs (Intel Xeon).", "melt, quench and vibrations of the glass with PET-MAD, 6 runs (121 atoms): 1,148 to 1,803 s each on 4 vCPUs (AMD EPYC, Intel Xeon).", "r²SCAN relaxation of the glass in our DFT code, 6 runs (121 atoms): 194 to 363 s each on 16 vCPUs (Intel Xeon).", "levels of the glass in our DFT code, once with HSE06 and twice with dielectric-dependent PBE0, 6 runs (121 atoms): 228 to 395 s each on 16 vCPUs (Intel Xeon).", "melt and quench of the insulator on the channel with PET-MAD, 10 runs (309 atoms): 752 to 1,524 s each on 16 vCPUs (AMD EPYC, Intel Xeon).", "r²SCAN relaxation of the stack in our DFT code, 10 runs (399 atoms): 554 to 1,122 s each on 16 vCPUs (Intel Xeon)."]}